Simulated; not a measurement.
{"formula": "NdPS4", "space_group": "I4_1/acd", "property": "band gap", "method": {"name": "HSE06, without phonons or spin–orbit coupling", "program": "our DFT code", "known_error": "In our tests on six semiconductors with 4f electrons in the core, HSE06's gap was narrower than the measured one, mostly an edge of absorption, by 0.35 eV on average and by up to 0.6."}, "notes": ["HSE06's band edges were sought on its k-mesh, at points where the ground state's bands lie at or near their edges, and where its own levels pointed to a narrower gap. So a place that symmetry doesn't fix is usually taken from those bands, and is only rough.", "Real 4f levels can lie within the gap, and absorb light below it.", "Coordinates of k are in the reciprocal axes of the conventional cell.", "The remaining notes are on the crystal's structure and ground state.", "Nd is calculated as trivalent, with its 4f electrons held in the core, so their moment and levels are left out. Its PAW file is pslibrary's, regenerated with an added f projector that was set by agreement with VASP."], "caution": "The crystal's structure or ground state is in some doubt; see the notes after the results.", "structure": {"origin_choice": 2, "cell": {"a": 10.957, "c": 19.442}, "sites": [["Nd", "8a", 0, 0.25, 0.375], ["Nd", "8b", 0, 0.25, 0.125], ["P", "16e", 0.0375, 0, 0.25], ["S", "32g", 0.0669, 0.002, 0.8368], ["S", "32g", 0.0925, 0.1131, 0.0019]], "relaxed_in": "r²SCAN", "starting_structure": "a measured one from the Crystallography Open Database"}, "values": {"band_gap_eV": 3.3, "gap_type": "indirect, but nearly direct", "valence_top_at": "zone-boundary point k = (0, 0, 1)", "conduction_bottom_at": "near k = (0.27, 0.07, 1)", "least_direct_gap_eV": 3.32, "least_direct_gap_at": "near k = (0.2, 0, 1)"}, "ground_state": {"method": "r²SCAN", "program": "our DFT code", "energy_above_hull_meV_per_atom": 0, "band_gap_eV": 2.66, "magnetic_order_without_4f_moments": "none"}, "notes_on_the_results": {"notes": ["At their nearest, the two edges' k-points lie 0.16 Å⁻¹ apart.", "The remaining notes are on the crystal's structure and ground state.", "Learned potentials relaxed some other structures of this formula and put them higher, and DFT didn't calculate them, so one may still be lower."]}, "run_times": {"this_property": ["Our DFT code, HSE06 single point with band energies (48 atoms, 9 k-points, bands at 6 k-points): 8.3 min on 32 vCPUs (AMD EPYC)."]}}